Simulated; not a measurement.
{"formula": "Mg5Au4Al", "space_group": "P4/mmm", "property": "Mössbauer parameters", "of": {"nucleus": "197Au"}, "method": {"name": "r²SCAN", "program": "dft", "known_error": "Those of linear gold(I) were 11 to 38% too small, and those of square-planar gold(III) up to 1.9 mm/s off, most of all where the measured one is near zero."}, "notes": ["Spin–orbit coupling is left out, which can move the gradients at and beside Au. In our tests it moved some heavy elements' by next to nothing, and Bi's in Bi₂Se₃ by over half.", "The line was fitted to shifts from −1.47 to +2.45 mm/s, so one outside that range may be further off."], "caution": "Some of these results are doubtful; see the notes after them.", "structure": {"cell": {"a": 3.345, "c": 15.864}, "sites": [["Mg", "1a", 0, 0, 0], ["Mg", "2g", 0, 0, 0.1987], ["Mg", "2g", 0, 0, 0.3931], ["Au", "2h", 0.5, 0.5, 0.1002], ["Au", "2h", 0.5, 0.5, 0.3018], ["Al", "1d", 0.5, 0.5, 0.5]], "relaxed_in": "r²SCAN", "starting_structure": "a calculated one from the Alexandria database"}, "values": {"sites": {"Au1": {"isomer_shift_mm_per_s": null, "quadrupole_splitting_mm_per_s": -0.41, "Vzz_1e21_V_per_m2": -3.91, "asymmetry": 0, "Vzz_axis": "along c"}, "Au2": {"isomer_shift_mm_per_s": null, "quadrupole_splitting_mm_per_s": -0.4, "Vzz_1e21_V_per_m2": -3.74, "asymmetry": 0, "Vzz_axis": "along c"}}}, "ground_state": {"method": "r²SCAN", "program": "dft", "energy_above_hull_meV_per_atom": 78, "magnetic_order": "none"}, "notes_on_the_results": {"notes": ["The parameters are for atoms at rest. Velocities are for the γ ray of 77.3 keV. The splitting has the sign of eQVzz, for the ground level's tabulated quadrupole moment Q of +547 mb (Stone, IAEA, INDC(NDS)-0833, 2021). A site's number counts its element's sites in the structure's order.", "At Au1 the isomer shift comes out as +4.28 mm/s.", "At Au1, a coarser mesh of k-points changes the quadrupole splitting by 0.04 mm/s.", "At Au2 the isomer shift comes out as +4.45 mm/s.", "At Au2, a coarser mesh of k-points changes the quadrupole splitting by 0.04 mm/s.", "By Löwdin's projections in the DFT code, Au1's d orbitals hold 9.83 electrons, and dxy + dx²−y² − (dxz + dyz)/2 − dz² is 0.00, with z along the axis of Vzz; Au2's d orbitals hold 9.81 electrons, and dxy + dx²−y² − (dxz + dyz)/2 − dz² is +0.02, with z along the axis of Vzz. These counts move charge from anions to cations, so they compare only between sites with like neighbours, and to about 0.03 electron. A positive imbalance makes Vzz more positive, but uneven p orbitals, which aren't counted, often outweigh it.", "The isomer shift is against a source in Pt, from the density at the nucleus by a straight line that is fitted to the measured shifts of 12 sites. It misses those by nearly a fifth of their range, so the shift isn't given as a value."]}, "run_times": {"this_property": ["r²SCAN single point with electric field gradients (10 atoms, 2,312 k-points): 64 s on 4 vCPUs (Intel Xeon).", "r²SCAN single point with electric field gradients on a coarser k-mesh as a check (10 atoms, 1,024 k-points): 65 s on 4 vCPUs (Intel Xeon).", "r²SCAN single point (10 atoms, 484 k-points): 39 s on 4 vCPUs (Intel Xeon).", "Together these used 11 vCPU-minutes."]}}